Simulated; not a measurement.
{"formula": "Ni6Zn5Si", "space_group": "Immm", "property": "orbital make-up of the electronic states", "method": {"name": "r²SCAN, with Löwdin's projections of the states", "program": "our DFT code", "known_error": "In our tests on 61 crystals, our DFT code and VASP agreed within 0.05 eV on a centre and 1 point on a share nine times in ten, but another choice of orbitals often changes a share by 10 to 60% of itself, and typically moves a centre by 0.1 eV, or by 0.3 for an early metal's d and 0.7 for a metal's p."}, "notes": ["Our DFT code projects the states on free atoms' orbitals, made orthogonal by Löwdin's method, and our own script averages over energy, so counts and shares are approximate.", "A shell's centre is the mean energy of the middle 80% of its filled states, over all its element's atoms, and its marks are the means around their 10% and 90% points. Its count includes its share of the bonds, so a formally empty shell has one too.", "In our tests against measurement (in arXiv:1505.05245 and arXiv:2007.11150), r²SCAN put the d states of Zn and Cd 1.6 to 3.2 eV too high.", "Energies are from the Fermi level, and states are counted down to −12 eV, or −17 for Zn 3d and Si 3p. A shell may have gaps between its marks, so its centre is a mean and needn't be a level. Weight in a distant band can pull a mark far out, and the centre too.", "Densities of states are of both spins, and are converged to about 5%, except beside narrow peaks and in dips. Those at the Fermi level are averaged over about 0.1 eV, so beside a steep edge they take in its tail.", "The rest of the states lies in shells that aren't named, such as most elements' outer s, or in no orbital, as between the atoms. Most metals' empty p shells aren't projected on, so their neighbours' counts and shares take in part of that weight."], "values": {"filled_shells": {"Ni 3d": {"electrons_per_atom": 9.0, "centre_eV": -2.1, "lower_mark_eV": -3.8, "upper_mark_eV": -1.1}, "Zn 3d": {"electrons_per_atom": 10.0, "centre_eV": -7.64, "lower_mark_eV": -8.2, "upper_mark_eV": -6.9}, "Si 3p": {"electrons_per_atom": 3.4, "centre_eV": -5.01, "lower_mark_eV": -8.2, "upper_mark_eV": -1.6}}, "states_at_the_fermi_level_per_eV_per_atom": 0.37, "mean_states_per_eV_per_atom_in_ranges_from_the_fermi_level": {"−1.5 to 0 eV": 0.98, "−0.3 to 0 eV": 0.31, "0 to 0.3 eV": 0.47, "0 to 1.5 eV": 0.34}, "shares_at_the_fermi_level_percent": {"Ni 3d": 60, "Si 3p": 9, "Zn 3d": 1, "the rest": 30}, "states_at_the_fermi_level_per_eV_per_atom_of_its_element": {"Ni 3d": 0.44, "Zn 3d": 0.009, "Si 3p": 0.38}}, "structure": {"cell": {"a": 3.785, "b": 6.46, "c": 11.237}, "sites": [["Ni", "4g", 0, 0.2799, 0], ["Ni", "8l", 0, 0.2354, 0.3389], ["Zn", "2b", 0, 0.5, 0.5], ["Zn", "4i", 0, 0, 0.1588], ["Zn", "4j", 0.5, 0, 0.3197], ["Si", "2c", 0.5, 0.5, 0]], "relaxed_in": "r²SCAN", "starting_structure": "a calculated one from the Alexandria database"}, "ground_state": {"method": "r²SCAN", "program": "our DFT code", "energy_above_hull_meV_per_atom": 0, "magnetic_order": "none"}, "notes_on_the_results": {"notes": ["Within 1.5 eV of the Fermi level the density of states, per eV and atom and averaged over about 0.1 eV, is highest (3.08) at −1.40 eV. It stays above half of that from −1.93 to −1.18 eV, which reaches beyond those 1.5 eV. Within 1.5 eV of the Fermi level it is lowest (0.23) at the upper end of that range."]}, "run_times": {"this_property": ["Our DFT code, r²SCAN single point with density of states (12 atoms, 10×10×10 k-mesh, 18×18×18 k-mesh for the density of states): 73 s on 16 vCPUs (AMD EPYC)."]}}